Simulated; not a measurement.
{"formula": "Lu(OH)2Cl", "space_group": "P2_1/m", "property": "Seebeck coefficient against doping and temperature", "of": {"carriers": "electrons"}, "method": {"name": "Boltzmann equation at a constant relaxation time, on HSE06's bands with spin–orbit coupling, as our own script fitted them to its levels and r²SCAN's", "program": "The DFT code and BoltzTraP2 26.3.1", "known_error": "In our only tests with gaps over 1 eV in r²SCAN, on three oxides and TiCoSb, whose gaps reach 2.2 eV, it fell short of all 14 measured coefficients, typically by a third."}, "notes": ["BoltzTraP2 interpolated the bands from 185 k-points that symmetry leaves distinct, and misses further points near the edges by about 1 meV.", "Each mass is that of one parabolic band with as many electrons and the same conductivity or Seebeck coefficient.", "The values without an axis are for grains of all orientations side by side. In so low a symmetry the axes are the conductivity's principal ones, which are found anew at each doping and temperature.", "While one sign of carrier conducts, the coefficient depends on how the relaxation time changes with energy, and not on its length. The second set of values has scattering in proportion to the density of states, which in doped crystals missed measurements by more, nearly always falling short, and sometimes had the wrong sign.", "The highest power factor is sought among the dopings of 10¹⁷ to 10²¹ per cm³ that give the coefficient the carriers' own sign, and leave the Fermi level within 0.5 eV of the gap.", "Doping only moves the Fermi level in the static crystal's bands, which is crude at 10²¹ per cm³. Phonon drag and polarons are left out, and whether the crystal can be so doped or so heated isn't calculated.", "The remaining notes are on the crystal's structure and ground state.", "The gap in r²SCAN+rVV10 is typically 20 to 30% too narrow, by our tests."], "values": {"net_doping_per_cm3": [1e+18, 1e+19, 1e+20, 1e+21], "seebeck_coefficient_microvolt_per_K": {"300 K": [-489, -294, -122, -40], "600 K": [-586, -388, -202, -74], "900 K": [-646, -449, -257, -104]}, "seebeck_coefficient_with_scattering_by_density_of_states_microvolt_per_K": {"300 K": [-434, -242, -81, -12], "600 K": [-525, -328, -144, -29], "900 K": [-578, -381, -190, -48]}, "seebeck_coefficient_by_axis_microvolt_per_K": {"best conducting": {"300 K": [-489, -294, -122, -42], "600 K": [-586, -389, -203, -77], "900 K": [-649, -452, -260, -109]}, "second": {"300 K": [-492, -296, -125, -42], "600 K": [-590, -393, -206, -76], "900 K": [-651, -453, -261, -102]}, "third": {"300 K": [-485, -290, -116, -23], "600 K": [-573, -375, -186, -56], "900 K": [-627, -430, -237, -91]}}, "conductivity_over_relaxation_time_1e18_per_ohm_m_s": {"300 K": [0.03, 0.3, 2.8, 22], "600 K": [0.027, 0.27, 2.7, 21], "900 K": [0.025, 0.25, 2.5, 21]}, "conductivity_over_relaxation_time_by_axis_1e18_per_ohm_m_s": {"best conducting": {"300 K": [0.04, 0.4, 3.8, 30], "600 K": [0.037, 0.37, 3.6, 30], "900 K": [0.034, 0.34, 3.3, 29]}, "second": {"300 K": [0.033, 0.33, 3.2, 27], "600 K": [0.031, 0.31, 3.1, 27], "900 K": [0.03, 0.3, 2.9, 25]}, "third": {"300 K": [0.016, 0.16, 1.5, 8.3], "600 K": [0.014, 0.14, 1.3, 8.0], "900 K": [0.012, 0.12, 1.1, 7.7]}}, "fermi_level_above_the_conduction_band_bottom_eV": {"300 K": [-0.08, -0.02, 0.07, 0.3], "600 K": [-0.22, -0.1, 0.04, 0.29], "900 K": [-0.39, -0.21, -0.01, 0.27]}, "conductivity_mass_in_electron_masses": {"300 K": [0.95, 0.95, 0.99, 1.3], "600 K": [1.0, 1.0, 1.1, 1.3], "900 K": [1.1, 1.1, 1.1, 1.4]}, "seebeck_mass_in_electron_masses": {"300 K": [0.97, 0.97, 0.99, 1.3], "600 K": [1.0, 1.0, 1.0, 1.3], "900 K": [1.1, 1.1, 1.1, 1.3]}, "highest_power_factor_over_relaxation_time_1e10_W_per_m_K2_s": {"300 K": 4.2, "600 K": 12, "900 K": 23}, "doping_at_that_power_factor_per_cm3": {"300 K": 9e+19, "600 K": 4e+20, "900 K": 6e+20}, "seebeck_coefficient_at_that_power_factor_microvolt_per_K": {"300 K": -129, "600 K": -113, "900 K": -131}, "gap_of_these_bands_eV": 6.36}, "structure": {"cell": {"a": 6.13, "b": 3.493, "c": 6.518, "beta": 104.91}, "sites": [["Lu", "2e", 0.2203, 0.25, 0.3927], ["O", "2e", 0.0437, 0.25, 0.6603], ["O", "2e", 0.6053, 0.25, 0.4069], ["H", "2e", 0.133, 0.25, 0.8064], ["H", "2e", 0.6269, 0.25, 0.2648], ["Cl", "2e", 0.7267, 0.25, 0.9238]], "relaxed_in": "r²SCAN+rVV10", "starting_structure": "a measured one from the Crystallography Open Database"}, "ground_state": {"method": "r²SCAN+rVV10", "program": "dft", "energy_above_hull_meV_per_atom": 0, "magnetic_order": "none"}, "notes_on_the_results": {"notes": ["The bands are r²SCAN's, corrected by a fit to HSE06's own levels at 45 k-points. Near the edges the fit misses a point that is left out of it by about 8 meV, on average.", "The bands have a gap of 6.36 eV, against a gap of 5.34 eV in r²SCAN with spin–orbit coupling.", "Within 0.3 eV of their bottom, the conduction bands have minima at Γ (one valley)."]}, "run_times": {"this_property": ["r²SCAN single point, 2 runs (12 atoms): 6 s (72 k-points) and 14 s (294 k-points) on 4 vCPUs (AMD EPYC).", "r²SCAN single point with band energies (12 atoms, 72 k-points, bands at 137 k-points): 8 s on 16 vCPUs (AMD EPYC).", "r²SCAN single point with band energies (12 atoms, 72 k-points, bands at 5 k-points): 5 s on 4 vCPUs (AMD EPYC).", "r²SCAN+SOC single point with band energies, 5 runs (12 atoms, 72 k-points): from 8 s (bands at 8 k-points) to 29 s (bands at 117 k-points) on 16 vCPUs (Intel Xeon), summing to 78 s.", "Gaussian-process model of a hybrid's correction to the bands, 3 runs: 1 to 2 s each on 4 vCPUs (AMD EPYC), summing to 5 s.", "HSE06+SOC single point with band energies, 2 runs (12 atoms, 45 k-points, light settings): 1.9 min (bands at 12 k-points) and 2.1 min (bands at 18 k-points) on 16 vCPUs (Intel Xeon).", "BoltzTraP2, band interpolation and Boltzmann transport (12 atoms, 7 bands, 185 irreducible k-points): 8 s on 4 vCPUs (AMD EPYC).", "BoltzTraP2, band interpolation and search for valleys (12 atoms, 7 bands, 185 irreducible k-points): 4 s on 4 vCPUs (AMD EPYC).", "Together these used 90 vCPU-minutes."]}}